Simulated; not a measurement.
{"series": "the passivants of one O vacancy (at O99, a vacancy of O) in a stack of HfO₂/SiO₂ on Si(001), by the passivant", "what_changes": "the passivant", "about": "These values are gathered from the members' own records, and the series may have further members that aren't given here. A pair of members is compared in the methods that have both. The methods disagree on it if two put it in opposite orders, each by more than any stated margin, and it's otherwise too close to tell if one is within that margin. Signs are counted likewise. A percentage is null where the mean size is within the margin. Agreement between methods doesn't show that they're right.", "quantities": [{"quantity": "the binding energy against the free atoms or radicals, in eV, with the Fermi level at mid-gap in Si", "methods_and_checks": ["Plane-wave PAW DFT, with waves that fade out about a cutoff of 510 eV and end at 561, the one k-point (¼, ¼, ¼) and 0.01 eV of Gaussian smearing. The meta-GGA r²SCAN and the screened hybrid HSE06 each relaxed all the atoms, at a fixed lattice. The learned potential PET-MAD proposed the forms. Each defect is in its lowest held charge, and a group such as OH is whole unless a note says otherwise. A layer's band edges are calculated apart, in the same functional on a k-mesh, and lined up by the potential at its inner atoms. They are the bulk material's, and lack a thin layer's confinement, though a monolayer's are those of the lone sheet. A crystal's have r²SCAN's shift from spin–orbit coupling, which nothing else has, and a glass's lie in the tails of its bands. Against 10 measured activation energies of H₂'s reaction with dangling bonds and of the H's loss, with zero-point terms, HSE06 was 0.35 eV off on average (16% of their size). That missed our marks, but beat predicting no change between like cases. The others' mean misses were: HISS 0.36 eV (17%), r²SCAN 0.39 eV (18%). At the Si and Ge of a channel, its barriers counted from H₂ in the gas were on average 0.33 eV too low (21%), and its energies to free an H atom 0.48 eV too high (18%). Some of the measured barriers count from H₂ dissolved in the oxide, which could move that first error by 0.1 eV (6%) either way. Those are all in Si, SiGe, SiC or SiO₂, and no other material's, passivant's or step's energy was checked. r²SCAN's anharmonic X–H stretches were on average 2.6% from 12 measured ones, some of them on free surfaces. That failed our check, as it did no better between like cases than predicting no change. Against 10 measured levels of dangling bonds at Si and SiC under SiO₂, HSE06 was 0.58 eV off on average (28% of the gap). That failed our check, as it did no better between like cases than predicting no change. On Si its +1/0 levels were on average 0.31 eV too low (28%), and its 0/−1 levels 0.13 eV too high (12%). On SiC those of a C adatom over a second-layer C, which may not be the measured centre, were 2.01 eV too high (62%). Against 46 measured levels of main-group defects in bulk crystals, placed in the middle of such stacks' channels, HSE06 gave a value for 43, and was 0.13 eV off on average (7% of the gap). That missed our marks, but beat predicting no change between like cases. Against 24 measured levels of transition metals placed likewise, HSE06 was 0.18 eV off on average (13% of the gap). That passed our check. Against 9 measured levels in insulators, which are less surely assigned, HSE06 gave a value for 7, and was 0.54 eV off on average (8% of the insulator's calculated gap), mostly too low. That missed our marks, but beat predicting no change between like cases. Against 36 measured valence offsets at insulators, HSE06 was 0.73 eV off on average (36% of their size), mostly too low. That missed our marks, but beat predicting no change between like cases. HSE06's isotropic hyperfine couplings were a median of 22% from 9 measured ones. That missed our marks, but beat predicting no change between like cases. For HfO₂/SiO₂ on Si(001), the HSE06 barrier for holes from Si into amorphous SiO₂, as a mean over its interfaces, is 0.61 eV (14%) under the median of 4 laboratories' measurements. For HfO₂/SiO₂ on Si(001), the HSE06 barrier for holes from amorphous HfO₂ into amorphous SiO₂, as a mean over its interfaces, is 0.54 eV (53%) under the median of 2 laboratories' measurements. For HfO₂/SiO₂ on Si(001), the HSE06 barrier for electrons from the valence edge of Si into amorphous SiO₂, as a mean over its interfaces, is 0.63 eV (15%) under the median of 2 laboratories' measurements. "], "members": [{"member": "2 F", "note": "Bare: In r²SCAN the search found a lower electronic state for charge −2, whose energy is given without a relaxation of its own.", "HSE06": 9.3, "HISS": 9.6, "r²SCAN": 9.77}, {"member": "2 H", "note": "In HSE06's charge +2 the passivant has left the vacancy's neighbours, and bonds only to O106 and O107. That charge's energies and levels are those of the open vacancy with the passivant beside it. In HSE06's charge +1 the passivant has left the vacancy's neighbours, and bonds only to O106 and O107. That charge's energies and levels are those of the open vacancy with the passivant beside it. Bare: In r²SCAN the search found a lower electronic state for charge −2, whose energy is given without a relaxation of its own.", "HSE06": 4.62, "HISS": 4.77, "r²SCAN": 4.79}, {"member": "Cl", "note": "At mid-gap HSE06 has the charge 0 when bare, and −1 with the passivant. In HSE06's charge 0 the passivant has left the defect's own atoms, and bonds to Si92. In HSE06's charge −1 the passivant has left the defect's own atoms, and bonds to Hf140. Bare: In r²SCAN the search found a lower electronic state for charge −2, whose energy is given without a relaxation of its own. With the passivant: In HSE06's charge 0 the defect's rebonding has left Si83 short of a bond, about 5 Å away and 2.0 Å into the Si from interface 1, the upper (001) face of Si under SiO₂. In charge 0 an unpaired electron is centred there. A carrier on such an atom counts as staying at the defect, but the place given and the model of the images don't follow it there. ", "HSE06": 3.87, "HISS": 3.88, "r²SCAN": 4.21}, {"member": "F", "note": "At mid-gap HSE06 has the charge 0 when bare, and +1 with the passivant. Bare: In r²SCAN the search found a lower electronic state for charge −2, whose energy is given without a relaxation of its own.", "HSE06": 4.08, "HISS": 4.28, "r²SCAN": 4.25}, {"member": "H", "note": "At mid-gap HSE06 has the charge 0 when bare, and +1 with the passivant. Bare: In r²SCAN the search found a lower electronic state for charge −2, whose energy is given without a relaxation of its own.", "HSE06": 1.59, "HISS": 1.66, "r²SCAN": 1.67}, {"member": "H and F", "note": "Bare: In r²SCAN the search found a lower electronic state for charge −2, whose energy is given without a relaxation of its own.", "HSE06": 7.05, "HISS": 7.27, "r²SCAN": 7.38}, {"member": "H and OH", "note": "Bare: In r²SCAN the search found a lower electronic state for charge −2, whose energy is given without a relaxation of its own.", "HSE06": 5.93, "HISS": 6.13, "r²SCAN": 6.19}, {"member": "N", "note": "At mid-gap HSE06 has the charge 0 when bare, and −1 with the passivant. Bare: In r²SCAN the search found a lower electronic state for charge −2, whose energy is given without a relaxation of its own. With the passivant: In charge 0 the atoms ended in different forms in HSE06 and r²SCAN, so part of their difference is one of structure.", "HSE06": 5.22, "HISS": 5.11, "r²SCAN": 5.46}, {"member": "NH", "note": "Bare: In r²SCAN the search found a lower electronic state for charge −2, whose energy is given without a relaxation of its own.", "HSE06": 5.23, "HISS": 5.36, "r²SCAN": 5.36}, {"member": "S", "note": "In HSE06's charge +2 and +1 the passivated vacancy has moved or spread, by the test that the bare one has. Such a charge's energies and levels include that rearrangement. Bare: In r²SCAN the search found a lower electronic state for charge −2, whose energy is given without a relaxation of its own. With the passivant: In HSE06 these atoms have left their sites in the clean stack, by up to 2.8 Å: in charge +2 and +1, O107; in charge 0, S290. The energies and levels of such a charge include that rearrangement.", "HSE06": 3.71, "HISS": 3.77, "r²SCAN": 3.89}], "agreement": {"margin": 0.05, "all methods": {"on_each_member's_sign": {"agree": 10, "disagree": 0}, "on_each_pair's_order": {"agree": 43, "disagree": 1, "too_close_to_tell": 1}}, "HISS against HSE06": {"on_each_member's_sign": {"agree": 10, "disagree": 0}, "on_each_pair's_order": {"agree": 44, "disagree": 0, "too_close_to_tell": 1}, "mean_difference": 0.123, "mean_absolute_difference_as_percent_of_the_mean_size": 2.9, "mean_absolute_difference_in_changes_between_members_as_percent_of_their_mean_size": 5.9}, "r²SCAN against HSE06": {"on_each_member's_sign": {"agree": 10, "disagree": 0}, "on_each_pair's_order": {"agree": 43, "disagree": 0, "too_close_to_tell": 2}, "mean_difference": 0.237, "mean_absolute_difference_as_percent_of_the_mean_size": 4.7, "mean_absolute_difference_in_changes_between_members_as_percent_of_their_mean_size": 5.7}}}, {"quantity": "the energy that passivation takes up, in eV, with atoms exchanged with their elements and the Fermi level at mid-gap in Si", "methods_and_checks": ["Plane-wave PAW DFT, with waves that fade out about a cutoff of 510 eV and end at 561, the one k-point (¼, ¼, ¼) and 0.01 eV of Gaussian smearing. The meta-GGA r²SCAN and the screened hybrid HSE06 each relaxed all the atoms, at a fixed lattice. The learned potential PET-MAD proposed the forms. Each defect is in its lowest held charge, and a group such as OH is whole unless a note says otherwise. A layer's band edges are calculated apart, in the same functional on a k-mesh, and lined up by the potential at its inner atoms. They are the bulk material's, and lack a thin layer's confinement, though a monolayer's are those of the lone sheet. A crystal's have r²SCAN's shift from spin–orbit coupling, which nothing else has, and a glass's lie in the tails of its bands. Against 10 measured activation energies of H₂'s reaction with dangling bonds and of the H's loss, with zero-point terms, HSE06 was 0.35 eV off on average (16% of their size). That missed our marks, but beat predicting no change between like cases. The others' mean misses were: HISS 0.36 eV (17%), r²SCAN 0.39 eV (18%). At the Si and Ge of a channel, its barriers counted from H₂ in the gas were on average 0.33 eV too low (21%), and its energies to free an H atom 0.48 eV too high (18%). Some of the measured barriers count from H₂ dissolved in the oxide, which could move that first error by 0.1 eV (6%) either way. Those are all in Si, SiGe, SiC or SiO₂, and no other material's, passivant's or step's energy was checked. r²SCAN's anharmonic X–H stretches were on average 2.6% from 12 measured ones, some of them on free surfaces. That failed our check, as it did no better between like cases than predicting no change. Against 10 measured levels of dangling bonds at Si and SiC under SiO₂, HSE06 was 0.58 eV off on average (28% of the gap). That failed our check, as it did no better between like cases than predicting no change. On Si its +1/0 levels were on average 0.31 eV too low (28%), and its 0/−1 levels 0.13 eV too high (12%). On SiC those of a C adatom over a second-layer C, which may not be the measured centre, were 2.01 eV too high (62%). Against 46 measured levels of main-group defects in bulk crystals, placed in the middle of such stacks' channels, HSE06 gave a value for 43, and was 0.13 eV off on average (7% of the gap). That missed our marks, but beat predicting no change between like cases. Against 24 measured levels of transition metals placed likewise, HSE06 was 0.18 eV off on average (13% of the gap). That passed our check. Against 9 measured levels in insulators, which are less surely assigned, HSE06 gave a value for 7, and was 0.54 eV off on average (8% of the insulator's calculated gap), mostly too low. That missed our marks, but beat predicting no change between like cases. Against 36 measured valence offsets at insulators, HSE06 was 0.73 eV off on average (36% of their size), mostly too low. That missed our marks, but beat predicting no change between like cases. HSE06's isotropic hyperfine couplings were a median of 22% from 9 measured ones. That missed our marks, but beat predicting no change between like cases. For HfO₂/SiO₂ on Si(001), the HSE06 barrier for holes from Si into amorphous SiO₂, as a mean over its interfaces, is 0.61 eV (14%) under the median of 4 laboratories' measurements. For HfO₂/SiO₂ on Si(001), the HSE06 barrier for holes from amorphous HfO₂ into amorphous SiO₂, as a mean over its interfaces, is 0.54 eV (53%) under the median of 2 laboratories' measurements. For HfO₂/SiO₂ on Si(001), the HSE06 barrier for electrons from the valence edge of Si into amorphous SiO₂, as a mean over its interfaces, is 0.63 eV (15%) under the median of 2 laboratories' measurements. "], "members": [{"member": "2 F", "note": "Bare: In r²SCAN the search found a lower electronic state for charge −2, whose energy is given without a relaxation of its own.", "HSE06": -7.75, "HISS": -8.31, "r²SCAN": -8.06}, {"member": "2 H", "note": "In HSE06's charge +2 the passivant has left the vacancy's neighbours, and bonds only to O106 and O107. That charge's energies and levels are those of the open vacancy with the passivant beside it. In HSE06's charge +1 the passivant has left the vacancy's neighbours, and bonds only to O106 and O107. That charge's energies and levels are those of the open vacancy with the passivant beside it. Bare: In r²SCAN the search found a lower electronic state for charge −2, whose energy is given without a relaxation of its own.", "HSE06": -0.09, "HISS": -0.25, "r²SCAN": -0.12}, {"member": "Cl", "note": "At mid-gap HSE06 has the charge 0 when bare, and −1 with the passivant. In HSE06's charge 0 the passivant has left the defect's own atoms, and bonds to Si92. In HSE06's charge −1 the passivant has left the defect's own atoms, and bonds to Hf140. Bare: In r²SCAN the search found a lower electronic state for charge −2, whose energy is given without a relaxation of its own. With the passivant: In HSE06's charge 0 the defect's rebonding has left Si83 short of a bond, about 5 Å away and 2.0 Å into the Si from interface 1, the upper (001) face of Si under SiO₂. In charge 0 an unpaired electron is centred there. A carrier on such an atom counts as staying at the defect, but the place given and the model of the images don't follow it there. ", "HSE06": -2.56, "HISS": -2.67, "r²SCAN": -2.92}, {"member": "F", "note": "At mid-gap HSE06 has the charge 0 when bare, and +1 with the passivant. Bare: In r²SCAN the search found a lower electronic state for charge −2, whose energy is given without a relaxation of its own.", "HSE06": -3.3, "HISS": -3.64, "r²SCAN": -3.39}, {"member": "H", "note": "At mid-gap HSE06 has the charge 0 when bare, and +1 with the passivant. Bare: In r²SCAN the search found a lower electronic state for charge −2, whose energy is given without a relaxation of its own.", "HSE06": 0.67, "HISS": 0.6, "r²SCAN": 0.66}, {"member": "H and F", "note": "Bare: In r²SCAN the search found a lower electronic state for charge −2, whose energy is given without a relaxation of its own.", "HSE06": -4.01, "HISS": -4.36, "r²SCAN": -4.19}, {"member": "H and OH", "note": "Bare: In r²SCAN the search found a lower electronic state for charge −2, whose energy is given without a relaxation of its own.", "HSE06": -3.28, "HISS": -3.64, "r²SCAN": -3.4}, {"member": "N", "note": "At mid-gap HSE06 has the charge 0 when bare, and −1 with the passivant. Bare: In r²SCAN the search found a lower electronic state for charge −2, whose energy is given without a relaxation of its own. With the passivant: In charge 0 the atoms ended in different forms in HSE06 and r²SCAN, so part of their difference is one of structure.", "HSE06": -0.32, "HISS": -0.43, "r²SCAN": -0.67}, {"member": "NH", "note": "Bare: In r²SCAN the search found a lower electronic state for charge −2, whose energy is given without a relaxation of its own.", "HSE06": -1.76, "HISS": -2.06, "r²SCAN": -1.91}, {"member": "S", "note": "In HSE06's charge +2 and +1 the passivated vacancy has moved or spread, by the test that the bare one has. Such a charge's energies and levels include that rearrangement. Bare: In r²SCAN the search found a lower electronic state for charge −2, whose energy is given without a relaxation of its own. With the passivant: In HSE06 these atoms have left their sites in the clean stack, by up to 2.8 Å: in charge +2 and +1, O107; in charge 0, S290. The energies and levels of such a charge include that rearrangement.", "HSE06": -0.86, "r²SCAN": -0.94}]}, {"quantity": "the level +2/+1 with the passivant, in eV over the valence edge of Si", "methods_and_checks": ["Plane-wave PAW DFT, with waves that fade out about a cutoff of 510 eV and end at 561, the one k-point (¼, ¼, ¼) and 0.01 eV of Gaussian smearing. The meta-GGA r²SCAN and the screened hybrid HSE06 each relaxed all the atoms, at a fixed lattice. The learned potential PET-MAD proposed the forms. Each defect is in its lowest held charge, and a group such as OH is whole unless a note says otherwise. A layer's band edges are calculated apart, in the same functional on a k-mesh, and lined up by the potential at its inner atoms. They are the bulk material's, and lack a thin layer's confinement, though a monolayer's are those of the lone sheet. A crystal's have r²SCAN's shift from spin–orbit coupling, which nothing else has, and a glass's lie in the tails of its bands. Against 10 measured activation energies of H₂'s reaction with dangling bonds and of the H's loss, with zero-point terms, HSE06 was 0.35 eV off on average (16% of their size). That missed our marks, but beat predicting no change between like cases. The others' mean misses were: HISS 0.36 eV (17%), r²SCAN 0.39 eV (18%). At the Si and Ge of a channel, its barriers counted from H₂ in the gas were on average 0.33 eV too low (21%), and its energies to free an H atom 0.48 eV too high (18%). Some of the measured barriers count from H₂ dissolved in the oxide, which could move that first error by 0.1 eV (6%) either way. Those are all in Si, SiGe, SiC or SiO₂, and no other material's, passivant's or step's energy was checked. r²SCAN's anharmonic X–H stretches were on average 2.6% from 12 measured ones, some of them on free surfaces. That failed our check, as it did no better between like cases than predicting no change. Against 10 measured levels of dangling bonds at Si and SiC under SiO₂, HSE06 was 0.58 eV off on average (28% of the gap). That failed our check, as it did no better between like cases than predicting no change. On Si its +1/0 levels were on average 0.31 eV too low (28%), and its 0/−1 levels 0.13 eV too high (12%). On SiC those of a C adatom over a second-layer C, which may not be the measured centre, were 2.01 eV too high (62%). Against 46 measured levels of main-group defects in bulk crystals, placed in the middle of such stacks' channels, HSE06 gave a value for 43, and was 0.13 eV off on average (7% of the gap). That missed our marks, but beat predicting no change between like cases. Against 24 measured levels of transition metals placed likewise, HSE06 was 0.18 eV off on average (13% of the gap). That passed our check. Against 9 measured levels in insulators, which are less surely assigned, HSE06 gave a value for 7, and was 0.54 eV off on average (8% of the insulator's calculated gap), mostly too low. That missed our marks, but beat predicting no change between like cases. Against 36 measured valence offsets at insulators, HSE06 was 0.73 eV off on average (36% of their size), mostly too low. That missed our marks, but beat predicting no change between like cases. HSE06's isotropic hyperfine couplings were a median of 22% from 9 measured ones. That missed our marks, but beat predicting no change between like cases. For HfO₂/SiO₂ on Si(001), the HSE06 barrier for holes from Si into amorphous SiO₂, as a mean over its interfaces, is 0.61 eV (14%) under the median of 4 laboratories' measurements. For HfO₂/SiO₂ on Si(001), the HSE06 barrier for holes from amorphous HfO₂ into amorphous SiO₂, as a mean over its interfaces, is 0.54 eV (53%) under the median of 2 laboratories' measurements. For HfO₂/SiO₂ on Si(001), the HSE06 barrier for electrons from the valence edge of Si into amorphous SiO₂, as a mean over its interfaces, is 0.63 eV (15%) under the median of 2 laboratories' measurements. "], "members": [{"member": "2 H", "note": "In HSE06 these two charges are never the lowest together. In HSE06's charge +2 the passivant has left the vacancy's neighbours, and bonds only to O106 and O107. That charge's energies and levels are those of the open vacancy with the passivant beside it. In HSE06's charge +1 the passivant has left the vacancy's neighbours, and bonds only to O106 and O107. That charge's energies and levels are those of the open vacancy with the passivant beside it. Bare: In r²SCAN the search found a lower electronic state for charge −2, whose energy is given without a relaxation of its own.", "HSE06": 0.09, "HISS": 0.17, "TASK": 0.17, "r²SCAN": -0.14}, {"member": "H and OH", "note": "In HSE06 these two charges are never the lowest together. Bare: In r²SCAN the search found a lower electronic state for charge −2, whose energy is given without a relaxation of its own.", "HSE06": 0.1, "HISS": 0.17, "TASK": -0.04, "r²SCAN": -0.07}, {"member": "S", "note": "In HSE06 these two charges are never the lowest together. In HSE06's charge +2 and +1 the passivated vacancy has moved or spread, by the test that the bare one has. Such a charge's energies and levels include that rearrangement. Bare: In r²SCAN the search found a lower electronic state for charge −2, whose energy is given without a relaxation of its own. With the passivant: In HSE06 these atoms have left their sites in the clean stack, by up to 2.8 Å: in charge +2 and +1, O107; in charge 0, S290. The energies and levels of such a charge include that rearrangement.", "TASK": -0.03, "r²SCAN": 0.04}]}, {"quantity": "the level +2/0 with the passivant, in eV over the valence edge of Si", "methods_and_checks": ["Plane-wave PAW DFT, with waves that fade out about a cutoff of 510 eV and end at 561, the one k-point (¼, ¼, ¼) and 0.01 eV of Gaussian smearing. The meta-GGA r²SCAN and the screened hybrid HSE06 each relaxed all the atoms, at a fixed lattice. The learned potential PET-MAD proposed the forms. Each defect is in its lowest held charge, and a group such as OH is whole unless a note says otherwise. A layer's band edges are calculated apart, in the same functional on a k-mesh, and lined up by the potential at its inner atoms. They are the bulk material's, and lack a thin layer's confinement, though a monolayer's are those of the lone sheet. A crystal's have r²SCAN's shift from spin–orbit coupling, which nothing else has, and a glass's lie in the tails of its bands. Against 10 measured activation energies of H₂'s reaction with dangling bonds and of the H's loss, with zero-point terms, HSE06 was 0.35 eV off on average (16% of their size). That missed our marks, but beat predicting no change between like cases. The others' mean misses were: HISS 0.36 eV (17%), r²SCAN 0.39 eV (18%). At the Si and Ge of a channel, its barriers counted from H₂ in the gas were on average 0.33 eV too low (21%), and its energies to free an H atom 0.48 eV too high (18%). Some of the measured barriers count from H₂ dissolved in the oxide, which could move that first error by 0.1 eV (6%) either way. Those are all in Si, SiGe, SiC or SiO₂, and no other material's, passivant's or step's energy was checked. r²SCAN's anharmonic X–H stretches were on average 2.6% from 12 measured ones, some of them on free surfaces. That failed our check, as it did no better between like cases than predicting no change. Against 10 measured levels of dangling bonds at Si and SiC under SiO₂, HSE06 was 0.58 eV off on average (28% of the gap). That failed our check, as it did no better between like cases than predicting no change. On Si its +1/0 levels were on average 0.31 eV too low (28%), and its 0/−1 levels 0.13 eV too high (12%). On SiC those of a C adatom over a second-layer C, which may not be the measured centre, were 2.01 eV too high (62%). Against 46 measured levels of main-group defects in bulk crystals, placed in the middle of such stacks' channels, HSE06 gave a value for 43, and was 0.13 eV off on average (7% of the gap). That missed our marks, but beat predicting no change between like cases. Against 24 measured levels of transition metals placed likewise, HSE06 was 0.18 eV off on average (13% of the gap). That passed our check. Against 9 measured levels in insulators, which are less surely assigned, HSE06 gave a value for 7, and was 0.54 eV off on average (8% of the insulator's calculated gap), mostly too low. That missed our marks, but beat predicting no change between like cases. Against 36 measured valence offsets at insulators, HSE06 was 0.73 eV off on average (36% of their size), mostly too low. That missed our marks, but beat predicting no change between like cases. HSE06's isotropic hyperfine couplings were a median of 22% from 9 measured ones. That missed our marks, but beat predicting no change between like cases. For HfO₂/SiO₂ on Si(001), the HSE06 barrier for holes from Si into amorphous SiO₂, as a mean over its interfaces, is 0.61 eV (14%) under the median of 4 laboratories' measurements. For HfO₂/SiO₂ on Si(001), the HSE06 barrier for holes from amorphous HfO₂ into amorphous SiO₂, as a mean over its interfaces, is 0.54 eV (53%) under the median of 2 laboratories' measurements. For HfO₂/SiO₂ on Si(001), the HSE06 barrier for electrons from the valence edge of Si into amorphous SiO₂, as a mean over its interfaces, is 0.63 eV (15%) under the median of 2 laboratories' measurements. "], "members": [{"member": "2 H", "note": "In HSE06's charge +2 the passivant has left the vacancy's neighbours, and bonds only to O106 and O107. That charge's energies and levels are those of the open vacancy with the passivant beside it. In HSE06's charge +1 the passivant has left the vacancy's neighbours, and bonds only to O106 and O107. That charge's energies and levels are those of the open vacancy with the passivant beside it. Bare: In r²SCAN the search found a lower electronic state for charge −2, whose energy is given without a relaxation of its own.", "HSE06": -1.02, "HISS": -1.0, "TASK": -1.47, "r²SCAN": -1.35}, {"member": "H and OH", "note": "Bare: In r²SCAN the search found a lower electronic state for charge −2, whose energy is given without a relaxation of its own.", "HSE06": -0.23, "HISS": -0.1, "TASK": -0.55}, {"member": "S", "note": "In HSE06's charge +2 and +1 the passivated vacancy has moved or spread, by the test that the bare one has. Such a charge's energies and levels include that rearrangement. Bare: In r²SCAN the search found a lower electronic state for charge −2, whose energy is given without a relaxation of its own. With the passivant: In HSE06 these atoms have left their sites in the clean stack, by up to 2.8 Å: in charge +2 and +1, O107; in charge 0, S290. The energies and levels of such a charge include that rearrangement."}]}, {"quantity": "the level +1/0 with the passivant, in eV over the valence edge of Si", "methods_and_checks": ["Plane-wave PAW DFT, with waves that fade out about a cutoff of 510 eV and end at 561, the one k-point (¼, ¼, ¼) and 0.01 eV of Gaussian smearing. The meta-GGA r²SCAN and the screened hybrid HSE06 each relaxed all the atoms, at a fixed lattice. The learned potential PET-MAD proposed the forms. Each defect is in its lowest held charge, and a group such as OH is whole unless a note says otherwise. A layer's band edges are calculated apart, in the same functional on a k-mesh, and lined up by the potential at its inner atoms. They are the bulk material's, and lack a thin layer's confinement, though a monolayer's are those of the lone sheet. A crystal's have r²SCAN's shift from spin–orbit coupling, which nothing else has, and a glass's lie in the tails of its bands. Against 10 measured activation energies of H₂'s reaction with dangling bonds and of the H's loss, with zero-point terms, HSE06 was 0.35 eV off on average (16% of their size). That missed our marks, but beat predicting no change between like cases. The others' mean misses were: HISS 0.36 eV (17%), r²SCAN 0.39 eV (18%). At the Si and Ge of a channel, its barriers counted from H₂ in the gas were on average 0.33 eV too low (21%), and its energies to free an H atom 0.48 eV too high (18%). Some of the measured barriers count from H₂ dissolved in the oxide, which could move that first error by 0.1 eV (6%) either way. Those are all in Si, SiGe, SiC or SiO₂, and no other material's, passivant's or step's energy was checked. r²SCAN's anharmonic X–H stretches were on average 2.6% from 12 measured ones, some of them on free surfaces. That failed our check, as it did no better between like cases than predicting no change. Against 10 measured levels of dangling bonds at Si and SiC under SiO₂, HSE06 was 0.58 eV off on average (28% of the gap). That failed our check, as it did no better between like cases than predicting no change. On Si its +1/0 levels were on average 0.31 eV too low (28%), and its 0/−1 levels 0.13 eV too high (12%). On SiC those of a C adatom over a second-layer C, which may not be the measured centre, were 2.01 eV too high (62%). Against 46 measured levels of main-group defects in bulk crystals, placed in the middle of such stacks' channels, HSE06 gave a value for 43, and was 0.13 eV off on average (7% of the gap). That missed our marks, but beat predicting no change between like cases. Against 24 measured levels of transition metals placed likewise, HSE06 was 0.18 eV off on average (13% of the gap). That passed our check. Against 9 measured levels in insulators, which are less surely assigned, HSE06 gave a value for 7, and was 0.54 eV off on average (8% of the insulator's calculated gap), mostly too low. That missed our marks, but beat predicting no change between like cases. Against 36 measured valence offsets at insulators, HSE06 was 0.73 eV off on average (36% of their size), mostly too low. That missed our marks, but beat predicting no change between like cases. HSE06's isotropic hyperfine couplings were a median of 22% from 9 measured ones. That missed our marks, but beat predicting no change between like cases. For HfO₂/SiO₂ on Si(001), the HSE06 barrier for holes from Si into amorphous SiO₂, as a mean over its interfaces, is 0.61 eV (14%) under the median of 4 laboratories' measurements. For HfO₂/SiO₂ on Si(001), the HSE06 barrier for holes from amorphous HfO₂ into amorphous SiO₂, as a mean over its interfaces, is 0.54 eV (53%) under the median of 2 laboratories' measurements. For HfO₂/SiO₂ on Si(001), the HSE06 barrier for electrons from the valence edge of Si into amorphous SiO₂, as a mean over its interfaces, is 0.63 eV (15%) under the median of 2 laboratories' measurements. "], "members": [{"member": "2 H", "note": "In HSE06 these two charges are never the lowest together. In HSE06's charge +2 the passivant has left the vacancy's neighbours, and bonds only to O106 and O107. That charge's energies and levels are those of the open vacancy with the passivant beside it. In HSE06's charge +1 the passivant has left the vacancy's neighbours, and bonds only to O106 and O107. That charge's energies and levels are those of the open vacancy with the passivant beside it. Bare: In r²SCAN the search found a lower electronic state for charge −2, whose energy is given without a relaxation of its own.", "HSE06": -2.13, "HISS": -2.18, "TASK": -3.12, "r²SCAN": -2.55}, {"member": "Cl", "note": "In HSE06 these two charges are never the lowest together. In HSE06's charge 0 the passivant has left the defect's own atoms, and bonds to Si92. In HSE06's charge −1 the passivant has left the defect's own atoms, and bonds to Hf140. Bare: In r²SCAN the search found a lower electronic state for charge −2, whose energy is given without a relaxation of its own. With the passivant: In HSE06's charge 0 the defect's rebonding has left Si83 short of a bond, about 5 Å away and 2.0 Å into the Si from interface 1, the upper (001) face of Si under SiO₂. In charge 0 an unpaired electron is centred there. A carrier on such an atom counts as staying at the defect, but the place given and the model of the images don't follow it there. ", "HSE06": 0.34, "HISS": 0.59, "TASK": -0.46, "r²SCAN": -0.01}, {"member": "F", "note": "In HSE06 these two charges are never the lowest together. Bare: In r²SCAN the search found a lower electronic state for charge −2, whose energy is given without a relaxation of its own.", "HSE06": 0.95, "HISS": 1.17, "TASK": 0.73, "r²SCAN": 0.63}, {"member": "H", "note": "In HSE06 these two charges are never the lowest together. Bare: In r²SCAN the search found a lower electronic state for charge −2, whose energy is given without a relaxation of its own.", "HSE06": 0.9, "HISS": 1.03, "TASK": 0.77, "r²SCAN": 0.63}, {"member": "H and OH", "note": "In HSE06 these two charges are never the lowest together. Bare: In r²SCAN the search found a lower electronic state for charge −2, whose energy is given without a relaxation of its own.", "HSE06": -0.57, "HISS": -0.36, "TASK": -1.06, "r²SCAN": -0.77}, {"member": "N", "note": "Bare: In r²SCAN the search found a lower electronic state for charge −2, whose energy is given without a relaxation of its own. With the passivant: In charge 0 the atoms ended in different forms in HSE06 and r²SCAN, so part of their difference is one of structure.", "HSE06": 0.36, "HISS": 0.51, "TASK": 0.08, "r²SCAN": -0.09}, {"member": "S", "note": "In HSE06 these two charges are never the lowest together. In HSE06's charge +2 and +1 the passivated vacancy has moved or spread, by the test that the bare one has. Such a charge's energies and levels include that rearrangement. Bare: In r²SCAN the search found a lower electronic state for charge −2, whose energy is given without a relaxation of its own. With the passivant: In HSE06 these atoms have left their sites in the clean stack, by up to 2.8 Å: in charge +2 and +1, O107; in charge 0, S290. The energies and levels of such a charge include that rearrangement.", "HSE06": -2.49, "HISS": -2.5, "TASK": -2.56, "r²SCAN": -2.63}], "agreement": {"margin": 0.05, "HISS against HSE06": {"on_each_member's_sign": {"agree": 7, "disagree": 0}, "on_each_pair's_order": {"agree": 19, "disagree": 0, "too_close_to_tell": 2}, "mean_difference": 0.129, "mean_absolute_difference_as_percent_of_the_mean_size": 13.2, "mean_absolute_difference_in_changes_between_members_as_percent_of_their_mean_size": 8.3}, "TASK against HSE06": {"on_each_member's_sign": {"agree": 6, "disagree": 1}, "on_each_pair's_order": {"agree": 18, "disagree": 1, "too_close_to_tell": 2}, "mean_difference": -0.426, "mean_absolute_difference_as_percent_of_the_mean_size": 38.5, "mean_absolute_difference_in_changes_between_members_as_percent_of_their_mean_size": 25.2}, "r²SCAN against HSE06": {"on_each_member's_sign": {"agree": 5, "disagree": 1, "too_close_to_tell": 1}, "on_each_pair's_order": {"agree": 19, "disagree": 0, "too_close_to_tell": 2}, "mean_difference": -0.307, "mean_absolute_difference_as_percent_of_the_mean_size": 27.8, "mean_absolute_difference_in_changes_between_members_as_percent_of_their_mean_size": 8.4}}}, {"quantity": "the level +1/−1 with the passivant, in eV over the valence edge of Si", "methods_and_checks": ["Plane-wave PAW DFT, with waves that fade out about a cutoff of 510 eV and end at 561, the one k-point (¼, ¼, ¼) and 0.01 eV of Gaussian smearing. The meta-GGA r²SCAN and the screened hybrid HSE06 each relaxed all the atoms, at a fixed lattice. The learned potential PET-MAD proposed the forms. Each defect is in its lowest held charge, and a group such as OH is whole unless a note says otherwise. A layer's band edges are calculated apart, in the same functional on a k-mesh, and lined up by the potential at its inner atoms. They are the bulk material's, and lack a thin layer's confinement, though a monolayer's are those of the lone sheet. A crystal's have r²SCAN's shift from spin–orbit coupling, which nothing else has, and a glass's lie in the tails of its bands. Against 10 measured activation energies of H₂'s reaction with dangling bonds and of the H's loss, with zero-point terms, HSE06 was 0.35 eV off on average (16% of their size). That missed our marks, but beat predicting no change between like cases. The others' mean misses were: HISS 0.36 eV (17%), r²SCAN 0.39 eV (18%). At the Si and Ge of a channel, its barriers counted from H₂ in the gas were on average 0.33 eV too low (21%), and its energies to free an H atom 0.48 eV too high (18%). Some of the measured barriers count from H₂ dissolved in the oxide, which could move that first error by 0.1 eV (6%) either way. Those are all in Si, SiGe, SiC or SiO₂, and no other material's, passivant's or step's energy was checked. r²SCAN's anharmonic X–H stretches were on average 2.6% from 12 measured ones, some of them on free surfaces. That failed our check, as it did no better between like cases than predicting no change. Against 10 measured levels of dangling bonds at Si and SiC under SiO₂, HSE06 was 0.58 eV off on average (28% of the gap). That failed our check, as it did no better between like cases than predicting no change. On Si its +1/0 levels were on average 0.31 eV too low (28%), and its 0/−1 levels 0.13 eV too high (12%). On SiC those of a C adatom over a second-layer C, which may not be the measured centre, were 2.01 eV too high (62%). Against 46 measured levels of main-group defects in bulk crystals, placed in the middle of such stacks' channels, HSE06 gave a value for 43, and was 0.13 eV off on average (7% of the gap). That missed our marks, but beat predicting no change between like cases. Against 24 measured levels of transition metals placed likewise, HSE06 was 0.18 eV off on average (13% of the gap). That passed our check. Against 9 measured levels in insulators, which are less surely assigned, HSE06 gave a value for 7, and was 0.54 eV off on average (8% of the insulator's calculated gap), mostly too low. That missed our marks, but beat predicting no change between like cases. Against 36 measured valence offsets at insulators, HSE06 was 0.73 eV off on average (36% of their size), mostly too low. That missed our marks, but beat predicting no change between like cases. HSE06's isotropic hyperfine couplings were a median of 22% from 9 measured ones. That missed our marks, but beat predicting no change between like cases. For HfO₂/SiO₂ on Si(001), the HSE06 barrier for holes from Si into amorphous SiO₂, as a mean over its interfaces, is 0.61 eV (14%) under the median of 4 laboratories' measurements. For HfO₂/SiO₂ on Si(001), the HSE06 barrier for holes from amorphous HfO₂ into amorphous SiO₂, as a mean over its interfaces, is 0.54 eV (53%) under the median of 2 laboratories' measurements. For HfO₂/SiO₂ on Si(001), the HSE06 barrier for electrons from the valence edge of Si into amorphous SiO₂, as a mean over its interfaces, is 0.63 eV (15%) under the median of 2 laboratories' measurements. "], "members": [{"member": "Cl", "note": "In HSE06's charge 0 the passivant has left the defect's own atoms, and bonds to Si92. In HSE06's charge −1 the passivant has left the defect's own atoms, and bonds to Hf140. Bare: In r²SCAN the search found a lower electronic state for charge −2, whose energy is given without a relaxation of its own. With the passivant: In HSE06's charge 0 the defect's rebonding has left Si83 short of a bond, about 5 Å away and 2.0 Å into the Si from interface 1, the upper (001) face of Si under SiO₂. In charge 0 an unpaired electron is centred there. A carrier on such an atom counts as staying at the defect, but the place given and the model of the images don't follow it there. ", "HSE06": -0.58, "HISS": -0.41, "TASK": -1.22, "r²SCAN": -0.86}, {"member": "F", "note": "Bare: In r²SCAN the search found a lower electronic state for charge −2, whose energy is given without a relaxation of its own.", "HSE06": 0.9, "HISS": 1.18, "TASK": 0.62, "r²SCAN": 0.6}, {"member": "H", "note": "Bare: In r²SCAN the search found a lower electronic state for charge −2, whose energy is given without a relaxation of its own.", "HSE06": 0.83, "HISS": 1.07, "TASK": 0.62, "r²SCAN": 0.58}], "agreement": {"margin": 0.05, "HISS against HSE06": {"on_each_member's_sign": {"agree": 3, "disagree": 0}, "on_each_pair's_order": {"agree": 3, "disagree": 0}, "mean_difference": 0.23, "mean_absolute_difference_as_percent_of_the_mean_size": 29.9, "mean_absolute_difference_in_changes_between_members_as_percent_of_their_mean_size": 7.4}, "TASK against HSE06": {"on_each_member's_sign": {"agree": 3, "disagree": 0}, "on_each_pair's_order": {"agree": 2, "disagree": 0, "too_close_to_tell": 1}, "mean_difference": -0.377, "mean_absolute_difference_as_percent_of_the_mean_size": 48.9, "mean_absolute_difference_in_changes_between_members_as_percent_of_their_mean_size": 29.1}, "r²SCAN against HSE06": {"on_each_member's_sign": {"agree": 3, "disagree": 0}, "on_each_pair's_order": {"agree": 2, "disagree": 0, "too_close_to_tell": 1}, "mean_difference": -0.277, "mean_absolute_difference_as_percent_of_the_mean_size": 35.9, "mean_absolute_difference_in_changes_between_members_as_percent_of_their_mean_size": 3.4}}}, {"quantity": "the level 0/−1 with the passivant, in eV over the valence edge of Si", "methods_and_checks": ["Plane-wave PAW DFT, with waves that fade out about a cutoff of 510 eV and end at 561, the one k-point (¼, ¼, ¼) and 0.01 eV of Gaussian smearing. The meta-GGA r²SCAN and the screened hybrid HSE06 each relaxed all the atoms, at a fixed lattice. The learned potential PET-MAD proposed the forms. Each defect is in its lowest held charge, and a group such as OH is whole unless a note says otherwise. A layer's band edges are calculated apart, in the same functional on a k-mesh, and lined up by the potential at its inner atoms. They are the bulk material's, and lack a thin layer's confinement, though a monolayer's are those of the lone sheet. A crystal's have r²SCAN's shift from spin–orbit coupling, which nothing else has, and a glass's lie in the tails of its bands. Against 10 measured activation energies of H₂'s reaction with dangling bonds and of the H's loss, with zero-point terms, HSE06 was 0.35 eV off on average (16% of their size). That missed our marks, but beat predicting no change between like cases. The others' mean misses were: HISS 0.36 eV (17%), r²SCAN 0.39 eV (18%). At the Si and Ge of a channel, its barriers counted from H₂ in the gas were on average 0.33 eV too low (21%), and its energies to free an H atom 0.48 eV too high (18%). Some of the measured barriers count from H₂ dissolved in the oxide, which could move that first error by 0.1 eV (6%) either way. Those are all in Si, SiGe, SiC or SiO₂, and no other material's, passivant's or step's energy was checked. r²SCAN's anharmonic X–H stretches were on average 2.6% from 12 measured ones, some of them on free surfaces. That failed our check, as it did no better between like cases than predicting no change. Against 10 measured levels of dangling bonds at Si and SiC under SiO₂, HSE06 was 0.58 eV off on average (28% of the gap). That failed our check, as it did no better between like cases than predicting no change. On Si its +1/0 levels were on average 0.31 eV too low (28%), and its 0/−1 levels 0.13 eV too high (12%). On SiC those of a C adatom over a second-layer C, which may not be the measured centre, were 2.01 eV too high (62%). Against 46 measured levels of main-group defects in bulk crystals, placed in the middle of such stacks' channels, HSE06 gave a value for 43, and was 0.13 eV off on average (7% of the gap). That missed our marks, but beat predicting no change between like cases. Against 24 measured levels of transition metals placed likewise, HSE06 was 0.18 eV off on average (13% of the gap). That passed our check. Against 9 measured levels in insulators, which are less surely assigned, HSE06 gave a value for 7, and was 0.54 eV off on average (8% of the insulator's calculated gap), mostly too low. That missed our marks, but beat predicting no change between like cases. Against 36 measured valence offsets at insulators, HSE06 was 0.73 eV off on average (36% of their size), mostly too low. That missed our marks, but beat predicting no change between like cases. HSE06's isotropic hyperfine couplings were a median of 22% from 9 measured ones. That missed our marks, but beat predicting no change between like cases. For HfO₂/SiO₂ on Si(001), the HSE06 barrier for holes from Si into amorphous SiO₂, as a mean over its interfaces, is 0.61 eV (14%) under the median of 4 laboratories' measurements. For HfO₂/SiO₂ on Si(001), the HSE06 barrier for holes from amorphous HfO₂ into amorphous SiO₂, as a mean over its interfaces, is 0.54 eV (53%) under the median of 2 laboratories' measurements. For HfO₂/SiO₂ on Si(001), the HSE06 barrier for electrons from the valence edge of Si into amorphous SiO₂, as a mean over its interfaces, is 0.63 eV (15%) under the median of 2 laboratories' measurements. "], "members": [{"member": "Cl", "note": "In HSE06 these two charges are never the lowest together. In HSE06's charge 0 the passivant has left the defect's own atoms, and bonds to Si92. In HSE06's charge −1 the passivant has left the defect's own atoms, and bonds to Hf140. Bare: In r²SCAN the search found a lower electronic state for charge −2, whose energy is given without a relaxation of its own. With the passivant: In HSE06's charge 0 the defect's rebonding has left Si83 short of a bond, about 5 Å away and 2.0 Å into the Si from interface 1, the upper (001) face of Si under SiO₂. In charge 0 an unpaired electron is centred there. A carrier on such an atom counts as staying at the defect, but the place given and the model of the images don't follow it there. ", "HSE06": -1.49, "HISS": -1.4, "TASK": -1.98, "r²SCAN": -1.71}, {"member": "F", "note": "In HSE06 these two charges are never the lowest together. Bare: In r²SCAN the search found a lower electronic state for charge −2, whose energy is given without a relaxation of its own.", "HSE06": 0.85, "HISS": 1.2, "TASK": 0.51, "r²SCAN": 0.57}, {"member": "H", "note": "In HSE06 these two charges are never the lowest together. Bare: In r²SCAN the search found a lower electronic state for charge −2, whose energy is given without a relaxation of its own.", "HSE06": 0.76, "HISS": 1.1, "TASK": 0.46, "r²SCAN": 0.54}, {"member": "N", "note": "Bare: In r²SCAN the search found a lower electronic state for charge −2, whose energy is given without a relaxation of its own. With the passivant: In charge 0 the atoms ended in different forms in HSE06 and r²SCAN, so part of their difference is one of structure.", "HSE06": 0.36, "HISS": 0.55, "TASK": -0.16, "r²SCAN": 0.23}], "agreement": {"margin": 0.05, "HISS against HSE06": {"on_each_member's_sign": {"agree": 4, "disagree": 0}, "on_each_pair's_order": {"agree": 6, "disagree": 0}, "mean_difference": 0.243, "mean_absolute_difference_as_percent_of_the_mean_size": 28.0, "mean_absolute_difference_in_changes_between_members_as_percent_of_their_mean_size": 12.5}, "TASK against HSE06": {"on_each_member's_sign": {"agree": 3, "disagree": 1}, "on_each_pair's_order": {"agree": 5, "disagree": 0, "too_close_to_tell": 1}, "mean_difference": -0.412, "mean_absolute_difference_as_percent_of_the_mean_size": 47.7, "mean_absolute_difference_in_changes_between_members_as_percent_of_their_mean_size": 10.9}, "r²SCAN against HSE06": {"on_each_member's_sign": {"agree": 4, "disagree": 0}, "on_each_pair's_order": {"agree": 5, "disagree": 0, "too_close_to_tell": 1}, "mean_difference": -0.212, "mean_absolute_difference_as_percent_of_the_mean_size": 24.6, "mean_absolute_difference_in_changes_between_members_as_percent_of_their_mean_size": 6.1}}}]}